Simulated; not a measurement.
{"formula": "K2Cd2TeO6", "space_group": "C2/m", "property": "elastic stiffness", "method": {"name": "r²SCAN, from the stresses under strains of about 1% with the atoms relaxed, at 0 K", "program": "dft", "known_error": "In our tests of r²SCAN on semiconductors and insulators without moments, the bulk modulus was typically 6% from the measured one (167 crystals), and the shear modulus 4%, mostly too high (57)."}, "notes": ["The constants are the independent ones, in Voigt's notation, with x along a and y in the plane of a and b.", "The first three moduli are a polycrystal's, as Hill's means of Reuss's and Voigt's bounds, and they give the sound speeds and the Debye temperature. The hydrostatic bulk modulus is a single crystal's, in the limit of zero pressure. The minimum conductivity is Cahill's estimate of what vibrations alone would carry in the same solid fully disordered, at high temperature, and isn't the crystal's.", "An elastically stable crystal can still have unstable vibrations.", "The values leave out spin–orbit coupling.", "The remaining notes are on the crystal's structure and ground state.", "The gap of an oxide of Zn, Cd, In or tetravalent Sn in r²SCAN is often half the real one."], "structure": {"cell": {"a": 5.785, "b": 9.704, "c": 6.517, "beta": 109.08}, "sites": [["K", "4g", 0, 0.1797, 0], ["Cd", "4h", 0, 0.3366, 0.5], ["Te", "2c", 0, 0, 0.5], ["O", "4i", 0.2142, 0, 0.3221], ["O", "8j", 0.2044, 0.1444, 0.6796]], "relaxed_in": "r²SCAN", "starting_structure": "a calculated one from the Alexandria database"}, "values": {"bulk_modulus_GPa": 71.5, "shear_modulus_GPa": 33.9, "young_modulus_GPa": 87.7, "poisson_ratio": 0.3, "elastically_stable": true, "elastic_constants_GPa": {"C11": 158, "C12": 80.1, "C13": 24.9, "C22": 177, "C23": 23.1, "C33": 99.4, "C44": 20.7, "C55": 20.4, "C66": 44.0, "C15": -3.2, "C25": 3.0, "C35": -5.4, "C46": 2.0}, "density_g_per_cm3": 5.06, "hydrostatic_bulk_modulus_GPa": 66.3, "bulk_modulus_bounds_GPa": [66.3, 76.6], "shear_modulus_bounds_GPa": [30.3, 37.4], "universal_anisotropy_index": 1.3, "bulk_over_shear_modulus": 2.11, "young_moduli_along_x_y_z_GPa": [118, 133, 93.3], "linear_compressibilities_along_x_y_z_per_TPa": [3.57, 2.87, 8.63], "longitudinal_sound_speed_km_per_s": 4.8, "transverse_sound_speed_km_per_s": 2.59, "mean_sound_speed_km_per_s": 2.89, "debye_temperature_K": 343, "minimum_lattice_thermal_conductivity_W_per_m_K": 0.88}, "ground_state": {"method": "r²SCAN", "program": "dft", "energy_above_hull_meV_per_atom": 0, "magnetic_order": "none"}, "run_times": {"this_property": ["r²SCAN relaxation in a fixed cell for the elastic constants, 9 runs (11 atoms, 100 k-points): from 6 s to 14 s (both of those: 4 steps) on 16 vCPUs (Intel Xeon), summing to 87 s."]}}